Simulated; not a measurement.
{"formula": "KAl3(SO4)2(OH)6", "space_group": "R-3m", "property": "infrared spectrum", "method": {"name": "r²SCAN, from the harmonic vibrations at Γ and the Born charges", "program": "dft", "known_error": "In our tests of r²SCAN on 200 measured infrared and Raman lines of 41 crystals, half of the frequencies were within 1.6% and nine in ten within 7%, soft ones worst, but no intensity was compared with a measurement."}, "notes": ["By symmetry, the optical modes are 8A1g + 11Eg, seen in Raman spectra alone; 10A2u + 14Eu, seen in infrared spectra alone; and 4A1u + 3A2g, seen in neither.", "Only a few kinds of bond are examined in naming a mode's motion, so it may also stretch others.", "The lines are at their harmonic, transverse frequencies. Stability away from Γ wasn't calculated. Intensities are areas, averaged over directions and for a mole of the formula as it's written. A relative one has the largest as 100, and is null where symmetry forbids the line. Brackets give the direction of the field that is absorbed. Only the main shares of the kinetic energy are given.", "Harmonic stretches of bonds to H lie several per cent above the real ones.", "The remaining notes are on the crystal's structure and ground state.", "The gap in r²SCAN is typically 20 to 30% too narrow, by our tests."], "structure": {"cell": {"a": 6.993, "c": 17.244}, "sites": [["K", "3a", 0, 0, 0], ["Al", "9d", 0.5, 0, 0.5], ["H", "18h", 0.1372, 0.8628, 0.5537], ["S", "6c", 0, 0, 0.3035], ["O", "6c", 0, 0, 0.388], ["O", "18h", 0.1153, 0.8847, 0.726], ["O", "18h", 0.1261, 0.8739, 0.1403]], "relaxed_in": "r²SCAN", "starting_structure": "a measured one from the Crystallography Open Database"}, "values": {"infrared_active_lines": 24, "strongest_line_cm-1": 1076, "its_intensity_km_per_mol": 4233, "total_intensity_km_per_mol": 17821, "highest_polar_longitudinal_frequency_cm-1": 3677, "lines": [{"frequency_cm-1": 128, "symmetry": "Eu (⊥ c)", "relative_intensity": 2, "raman_active": false, "kinetic_energy": "K 79%"}, {"frequency_cm-1": 159, "symmetry": "A1u", "relative_intensity": null, "raman_active": false, "kinetic_energy": "O 82%, Al 16%", "motion": "turns SO₄ groups"}, {"frequency_cm-1": 164, "symmetry": "Eg", "relative_intensity": null, "raman_active": true, "kinetic_energy": "O 71%, S 29%", "motion": "shifts SO₄ groups"}, {"frequency_cm-1": 177, "symmetry": "A2u (∥ c)", "relative_intensity": 2, "raman_active": false, "kinetic_energy": "K 89%"}, {"frequency_cm-1": 184, "symmetry": "A2g", "relative_intensity": null, "raman_active": false, "kinetic_energy": "O 100%", "motion": "turns SO₄ groups"}, {"frequency_cm-1": 192, "symmetry": "Eu (⊥ c)", "relative_intensity": 0, "raman_active": false, "kinetic_energy": "O 63%, Al 23%"}, {"frequency_cm-1": 228, "symmetry": "Eu (⊥ c)", "relative_intensity": 3, "raman_active": false, "kinetic_energy": "O 73%"}, {"frequency_cm-1": 239, "symmetry": "A1g", "relative_intensity": null, "raman_active": true, "kinetic_energy": "O 66%, S 33%", "motion": "shifts SO₄ groups"}, {"frequency_cm-1": 243, "symmetry": "Eg", "relative_intensity": null, "raman_active": true, "kinetic_energy": "O 98%"}, {"frequency_cm-1": 260, "symmetry": "Eg", "relative_intensity": null, "raman_active": true, "kinetic_energy": "O 97%", "motion": "shifts OH groups"}, {"frequency_cm-1": 286, "symmetry": "Eu (⊥ c)", "relative_intensity": 5, "raman_active": false, "kinetic_energy": "O 84%"}, {"frequency_cm-1": 288, "symmetry": "A1u", "relative_intensity": null, "raman_active": false, "kinetic_energy": "Al 59%, O 37%"}, {"frequency_cm-1": 306, "symmetry": "A2u (∥ c)", "relative_intensity": 0, "raman_active": false, "kinetic_energy": "O 78%", "motion": "shifts OH groups"}, {"frequency_cm-1": 331, "symmetry": "Eu (⊥ c)", "relative_intensity": 9, "raman_active": false, "kinetic_energy": "Al 75%, O 22%", "motion": "stretches Al–O"}, {"frequency_cm-1": 345, "symmetry": "A1g", "relative_intensity": null, "raman_active": true, "kinetic_energy": "O 95%", "motion": "shifts OH groups"}, {"frequency_cm-1": 359, "symmetry": "Eu (⊥ c)", "relative_intensity": 10, "raman_active": false, "kinetic_energy": "O 49%, Al 48%"}, {"frequency_cm-1": 383, "symmetry": "Eg", "relative_intensity": null, "raman_active": true, "kinetic_energy": "O 92%", "motion": "shifts OH groups"}, {"frequency_cm-1": 405, "symmetry": "A2u (∥ c)", "relative_intensity": 24, "raman_active": false, "kinetic_energy": "O 51%, Al 43%", "motion": "stretches Al–O"}, {"frequency_cm-1": 466, "symmetry": "A2g", "relative_intensity": null, "raman_active": false, "kinetic_energy": "O 93%", "motion": "shifts OH groups"}, {"frequency_cm-1": 481, "symmetry": "Eg", "relative_intensity": null, "raman_active": true, "kinetic_energy": "O 96%", "motion": "bends SO₄ groups"}, {"frequency_cm-1": 485, "symmetry": "Eu (⊥ c)", "relative_intensity": 1, "raman_active": false, "kinetic_energy": "O 96%", "motion": "bends SO₄ groups"}, {"frequency_cm-1": 509, "symmetry": "A2u (∥ c)", "relative_intensity": 6, "raman_active": false, "kinetic_energy": "Al 47%, O 44%"}, {"frequency_cm-1": 511, "symmetry": "A1g", "relative_intensity": null, "raman_active": true, "kinetic_energy": "O 94%", "motion": "shifts OH groups"}, {"frequency_cm-1": 537, "symmetry": "A2u (∥ c)", "relative_intensity": 2, "raman_active": false, "kinetic_energy": "Al 52%, H 35%", "motion": "stretches Al–O"}, {"frequency_cm-1": 577, "symmetry": "Eg", "relative_intensity": null, "raman_active": true, "kinetic_energy": "H 64%, O 32%", "motion": "turns OH groups"}, {"frequency_cm-1": 600, "symmetry": "Eu (⊥ c)", "relative_intensity": 38, "raman_active": false, "kinetic_energy": "Al 52%, O 35%", "motion": "stretches Al–O"}, {"frequency_cm-1": 611, "symmetry": "Eg", "relative_intensity": null, "raman_active": true, "kinetic_energy": "O 73%, H 26%", "motion": "shifts OH groups"}, {"frequency_cm-1": 621, "symmetry": "A2u (∥ c)", "relative_intensity": 31, "raman_active": false, "kinetic_energy": "H 58%, Al 21%, O 20%", "motion": "turns OH groups"}, {"frequency_cm-1": 625, "symmetry": "Eu (⊥ c)", "relative_intensity": 15, "raman_active": false, "kinetic_energy": "O 68%, Al 18%", "motion": "stretches Al–O"}, {"frequency_cm-1": 640, "symmetry": "Eu (⊥ c)", "relative_intensity": 1, "raman_active": false, "kinetic_energy": "O 54%, Al 25%", "motion": "stretches Al–O"}, {"frequency_cm-1": 645, "symmetry": "A1g", "relative_intensity": null, "raman_active": true, "kinetic_energy": "O 84%, S 16%", "motion": "bends SO₄ groups"}, {"frequency_cm-1": 651, "symmetry": "A2u (∥ c)", "relative_intensity": 6, "raman_active": false, "kinetic_energy": "O 76%, S 16%", "motion": "bends SO₄ groups"}, {"frequency_cm-1": 651, "symmetry": "Eg", "relative_intensity": null, "raman_active": true, "kinetic_energy": "O 69%, S 21%", "motion": "bends SO₄ groups"}, {"frequency_cm-1": 654, "symmetry": "A1u", "relative_intensity": null, "raman_active": false, "kinetic_energy": "O 70%, Al 24%", "motion": "shifts OH groups"}, {"frequency_cm-1": 695, "symmetry": "Eu (⊥ c)", "relative_intensity": 15, "raman_active": false, "kinetic_energy": "H 76%, O 19%", "motion": "turns OH groups"}, {"frequency_cm-1": 831, "symmetry": "A1g", "relative_intensity": null, "raman_active": true, "kinetic_energy": "H 97%", "motion": "turns OH groups"}, {"frequency_cm-1": 1013, "symmetry": "A2u (∥ c)", "relative_intensity": 3, "raman_active": false, "kinetic_energy": "O 99%", "motion": "stretches S–O symmetrically"}, {"frequency_cm-1": 1013, "symmetry": "A1g", "relative_intensity": null, "raman_active": true, "kinetic_energy": "O 99%", "motion": "stretches S–O symmetrically"}, {"frequency_cm-1": 1052, "symmetry": "A2g", "relative_intensity": null, "raman_active": false, "kinetic_energy": "H 93%", "motion": "turns OH groups"}, {"frequency_cm-1": 1076, "symmetry": "Eu (⊥ c)", "relative_intensity": 100, "raman_active": false, "kinetic_energy": "O 41%, H 31%, S 27%", "motion": "stretches S–O antisymmetrically"}, {"frequency_cm-1": 1081, "symmetry": "Eg", "relative_intensity": null, "raman_active": true, "kinetic_energy": "O 38%, H 34%, S 27%", "motion": "stretches S–O antisymmetrically"}, {"frequency_cm-1": 1109, "symmetry": "A1u", "relative_intensity": null, "raman_active": false, "kinetic_energy": "H 89%", "motion": "turns OH groups"}, {"frequency_cm-1": 1158, "symmetry": "Eg", "relative_intensity": null, "raman_active": true, "kinetic_energy": "H 57%, O 29%", "motion": "turns OH groups"}, {"frequency_cm-1": 1168, "symmetry": "Eu (⊥ c)", "relative_intensity": 0, "raman_active": false, "kinetic_energy": "H 60%, O 23%", "motion": "turns OH groups"}, {"frequency_cm-1": 1178, "symmetry": "A1g", "relative_intensity": null, "raman_active": true, "kinetic_energy": "O 54%, S 45%", "motion": "stretches S–O antisymmetrically"}, {"frequency_cm-1": 1194, "symmetry": "A2u (∥ c)", "relative_intensity": 41, "raman_active": false, "kinetic_energy": "O 53%, S 46%", "motion": "stretches S–O antisymmetrically"}, {"frequency_cm-1": 3626, "symmetry": "Eg", "relative_intensity": null, "raman_active": true, "kinetic_energy": "H 94%", "motion": "stretches O–H"}, {"frequency_cm-1": 3629, "symmetry": "Eu (⊥ c)", "relative_intensity": 65, "raman_active": false, "kinetic_energy": "H 94%", "motion": "stretches O–H"}, {"frequency_cm-1": 3658, "symmetry": "A2u (∥ c)", "relative_intensity": 40, "raman_active": false, "kinetic_energy": "H 94%", "motion": "stretches O–H"}, {"frequency_cm-1": 3662, "symmetry": "A1g", "relative_intensity": null, "raman_active": true, "kinetic_energy": "H 94%", "motion": "stretches O–H"}]}, "ground_state": {"method": "r²SCAN", "program": "dft", "energy_above_hull_meV_per_atom": 0, "magnetic_order": "none"}, "notes_on_the_results": {"notes": ["The Born charges, as means over directions and each element's atoms, are 1.26 for K, 3.04 for Al, 0.54 for H, 3.55 for S and −1.48 for O. A line's dipole needn't follow from the mean Born charges, since their principal values run from −2.45 to −0.91 for O."]}, "run_times": {"this_property": ["r²SCAN DFPT Γ-point phonons, permittivity and Born charges with their ground state (26 atoms, 50 k-points, further k-points of its own for the field's response): 32 s on 16 vCPUs (AMD EPYC)."]}}